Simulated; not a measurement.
{"formula": "CaBiO2(NO3)", "space_group": "Imm2", "property": "electric field gradients and quadrupole couplings", "method": {"name": "r²SCAN+rVV10", "program": "dft", "known_error": "In our tests on 74 crystals, 83 quadrupole couplings of various elements lay typically 10% from the measured ones, and within 25% four times in five, though small ones can be far off."}, "notes": ["The gradients are for atoms at rest. Vzz is the tensor's principal value of largest size. A coupling is the size of eQVzz/h, for the isotope's tabulated quadrupole moment Q (Stone, IAEA, INDC(NDS)-0833, 2021, and for Bi arXiv:2503.19488). A site's number counts its element's sites in the structure's order. The gradients are calculated with harder PAW data than usual, which can change the gradients at elements other than Bi by about a tenth.", "Spin–orbit coupling is left out, which can move the gradients at and beside Bi. In our tests it moved some heavy elements' by next to nothing, and Bi's in Bi₂Se₃ by over half.", "The remaining notes are on the crystal's structure and ground state.", "Without spin–orbit coupling, a wide gap in r²SCAN+rVV10 of an oxide of Bi is typically within about 10% of the measured edge of absorption.", "With spin–orbit coupling a gap in r²SCAN+rVV10 is usually too narrow, so it needn't be nearer the real one than the gap without."], "caution": "Some of these results are doubtful; see the notes after them.", "structure": {"cell": {"a": 3.641, "b": 4.434, "c": 14.381}, "sites": [["Ca", "2a", 0, 0, 0], ["Bi", "2a", 0, 0, 0.3545], ["N", "2a", 0, 0, 0.6715], ["O", "2a", 0, 0, 0.5828], ["O", "2b", 0, 0.5, 0.4095], ["O", "2b", 0, 0.5, 0.9381], ["O", "4d", 0, 0.2426, 0.7134]], "relaxed_in": "r²SCAN+rVV10", "starting_structure": "a calculated one from the Alexandria database"}, "values": {"sites": {"Ca": {"Vzz_1e21_V_per_m2": 3.19, "asymmetry": 0.27, "isotope": "43Ca", "quadrupole_coupling_size_MHz": 3.15, "highest_NQR_line_MHz": 0.669}, "Bi": {"Vzz_1e21_V_per_m2": 19.6, "asymmetry": 0.58, "Vzz_axis": "along b", "isotope": "209Bi", "quadrupole_coupling_size_MHz": 200, "highest_NQR_line_MHz": 32.4}, "N": {"Vzz_1e21_V_per_m2": -0.28, "asymmetry": 0.13, "isotope": "14N", "quadrupole_coupling_size_MHz": 0.136, "highest_NQR_line_MHz": 0.107}, "O1": {"Vzz_1e21_V_per_m2": 21.5, "asymmetry": 0.66, "isotope": "17O", "quadrupole_coupling_size_MHz": 13.3, "highest_NQR_line_MHz": 3.73}, "O2": {"Vzz_1e21_V_per_m2": 6.86, "asymmetry": 0.57, "isotope": "17O", "quadrupole_coupling_size_MHz": 4.25, "highest_NQR_line_MHz": 1.21}, "O3": {"Vzz_1e21_V_per_m2": 7.42, "asymmetry": 0.75, "isotope": "17O", "quadrupole_coupling_size_MHz": 4.59, "highest_NQR_line_MHz": 1.27}, "O4": {"Vzz_1e21_V_per_m2": -20.4, "asymmetry": 0.97, "isotope": "17O", "quadrupole_coupling_size_MHz": 12.6, "highest_NQR_line_MHz": 3.36}}}, "ground_state": {"method": "r²SCAN+rVV10", "program": "dft", "energy_above_hull_meV_per_atom": 119, "magnetic_order": "none"}, "notes_on_the_results": {"notes": ["By Löwdin's projections, Bi's p orbital along the axis of Vzz holds 0.53 electrons, and the two across it 0.56 each on average. These counts move charge from anions to cations, so they compare only between sites with like neighbours, and to about 0.03 electron. In our tests an imbalance of under 0.2 electron followed the gradient poorly.", "Where the asymmetry is near 1, Vzz's sign and axis say little."]}, "run_times": {"this_property": ["r²SCAN+rVV10 single point with electric field gradients (8 atoms, 336 k-points, 800 eV cutoff): 66 s on 4 vCPUs (AMD EPYC).", "r²SCAN+rVV10 single point (8 atoms, 336 k-points): 23 s on 4 vCPUs (AMD EPYC).", "Together these used 5.9 vCPU-minutes."]}}